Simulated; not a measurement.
{"formula": "Ca2LaAgF8", "space_group": "I4/mmm", "property": "band gap under pressure", "method": {"name": "r²SCAN, from cells of slightly less and more volume with the shape and atoms relaxed, at 0 K", "program": "dft", "known_error": "In our tests of r²SCAN on nine mostly stiff crystals without moments, the gap's dE/d ln V was on average 1.0 eV from the measured one and its dE/dP 7 meV per GPa, though a soft crystal's error per GPa can be many times that."}, "notes": ["The remaining notes are on the crystal's structure and ground state.", "r²SCAN puts Cu's and Ag's filled d levels too high, so such a compound's gap is typically 1 to 2 eV too narrow, and can close."], "caution": "Some of these results are doubtful; see the notes after them.", "structure": {"cell": {"a": 5.569, "c": 11.314}, "sites": [["Ag", "2a", 0, 0, 0], ["Ca", "4d", 0, 0.5, 0.25], ["La", "2b", 0, 0, 0.5], ["F", "16m", 0.2421, 0.2421, 0.3681]], "relaxed_in": "r²SCAN", "starting_structure": "a calculated one, made by putting other elements into a structure from the Materials Project or the Crystallography Open Database and relaxing it with the learned potential PET-OMat"}, "values": {"gap_slope_with_pressure_meV_per_GPa": 7.9, "gap_slope_with_log_volume_eV": -0.65, "least_direct_gap_slope_with_log_volume_eV": -1.01, "hydrostatic_bulk_modulus_GPa": 82.1}, "ground_state": {"method": "r²SCAN", "program": "dft", "energy_above_hull_meV_per_atom": 38, "band_gap_eV": 4.0, "magnetic_order": "none"}, "notes_on_the_results": {"notes": ["With 2% less and more volume (steps of 0.02 in ln V), and the shape and atoms relaxed, the pressure changes by +1.72 and −1.57 GPa, which is a bulk modulus of 82.1 GPa. Each 1% of volume changes a by 0.38% and c by 0.25%.", "The r²SCAN gap changes by +14 meV when squeezed and by −12 meV when stretched, so dE/d ln V is −0.65 eV and dE/dP is 7.9 meV per GPa.", "The least direct gap changes by +17 meV when squeezed and by −23 meV when stretched, so its dE/d ln V is −1.01 eV and its dE/dP is 12.3 meV per GPa.", "A slope of under 1 eV in the volume is within the method's error, so even its sign is unsure."]}, "run_times": {"this_property": ["r²SCAN relaxation in a fixed cell, 5 runs (12 atoms, 245 k-points): from 6 s (1 step) to 11 s (3 steps) on 16 vCPUs (AMD EPYC), summing to 40 s.", "r²SCAN single point with band energies, 3 runs (12 atoms, 75 k-points): from 11 s (bands at 41 k-points) to 13 s (bands at 38 k-points) on 4 vCPUs (AMD EPYC), summing to 37 s.", "Together these used 13 vCPU-minutes."]}}